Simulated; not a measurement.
{"formula": "KPrGeSe4", "space_group": "P2_1", "property": "Bader charges", "method": {"name": "r²SCAN+rVV10, with Bader's analysis of the density", "program": "our DFT code", "known_error": "In our tests on ten compounds of lanthanides with 4f in the core, our DFT code's charge on the lanthanide was 0.03 to 0.08 e higher than VASP's, and no other element's differed by more."}, "notes": ["A Bader charge is not an oxidation state: in a salt it's usually smaller, and in an alloy it also counts how the atoms share the space.", "Our own script averages the atoms' charges, and gives any maximum of the density on a bond between two like atoms of a non-metal or metalloid to those atoms.", "The remaining notes are on the crystal's structure and ground state.", "Pr is calculated as trivalent, with its 4f electrons held in the core, so their moment and levels are left out. Its PAW file is pslibrary's, regenerated with an added f projector that was set by agreement with VASP.", "The gap in r²SCAN+rVV10 is usually too narrow, but the 4f levels that are left out, above all Pr's and Tb's, can really lie inside a wide gap, and make the real one narrower still."], "structure": {"cell": {"a": 6.867, "b": 7.035, "c": 8.882, "beta": 107.89}, "sites": [["K", "2a", 0.2437, 0, 0.4376], ["Pr", "2a", 0.2695, 0.9951, 0.9459], ["Ge", "2a", 0.2819, 0.5256, 0.1847], ["Se", "2a", 0.0793, 0.5792, 0.921], ["Se", "2a", 0.0833, 0.5301, 0.3539], ["Se", "2a", 0.4687, 0.2681, 0.765], ["Se", "2a", 0.4884, 0.252, 0.2207]], "relaxed_in": "r²SCAN+rVV10", "starting_structure": "a measured one from the Crystallography Open Database"}, "values": {"mean_charges_e": {"K": 0.84, "Pr": 1.91, "Ge": 1.01, "Se": -0.94}, "mean_basin_volumes_Å3": {"K": 22.2, "Pr": 20.8, "Ge": 14.7, "Se": 36.6}}, "ground_state": {"method": "r²SCAN+rVV10", "program": "our DFT code", "energy_above_hull_meV_per_atom": 0, "magnetic_order_without_4f_moments": "none"}, "run_times": {"this_property": ["Our DFT code, r²SCAN+rVV10 single point with Bader charges (14 atoms, 96 k-points): 36 s on 16 vCPUs (AMD EPYC)."]}}